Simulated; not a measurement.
{"formula": "YMg9Au3", "space_group": "C2/m", "property": "Mössbauer parameters", "of": {"nucleus": "197Au"}, "method": {"name": "r²SCAN", "program": "dft", "known_error": "Those of linear gold(I) were 11 to 38% too small, and those of square-planar gold(III) up to 1.9 mm/s off, most of all where the measured one is near zero."}, "notes": ["Spin–orbit coupling is left out, which can move the gradients at and beside Au. In our tests it moved some heavy elements' by next to nothing, and Bi's in Bi₂Se₃ by over half.", "Where the asymmetry is near 1, the signs and Vzz's axis say little.", "The line was fitted to shifts from −1.47 to +2.45 mm/s, so one outside that range may be further off."], "values": {"sites": {"Au1": {"isomer_shift_mm_per_s": null, "quadrupole_splitting_mm_per_s": -0.74, "Vzz_1e21_V_per_m2": -6.77, "asymmetry": 0.45, "Vzz_axis": "at 88° to its shortest bond (to Mg)"}, "Au2": {"isomer_shift_mm_per_s": null, "quadrupole_splitting_mm_per_s": 1.43, "Vzz_1e21_V_per_m2": 12.2, "asymmetry": 0.82, "Vzz_axis": "at 71° to its shortest bond (to Mg)"}}}, "structure": {"cell": {"a": 5.606, "b": 13.776, "c": 7.445, "beta": 111.63}, "sites": [["Y", "2a", 0, 0, 0], ["Mg", "2c", 0, 0, 0.5], ["Mg", "8j", 0.0978, 0.3916, 0.2091], ["Mg", "8j", 0.1755, 0.1756, 0.3363], ["Au", "2d", 0, 0.5, 0.5], ["Au", "4e", 0.25, 0.25, 0]], "relaxed_in": "r²SCAN", "starting_structure": "a guess, made by putting other elements into a known structure and scaling its cell"}, "ground_state": {"method": "r²SCAN", "program": "dft", "energy_above_hull_meV_per_atom": 85, "magnetic_order": "none"}, "notes_on_the_results": {"notes": ["The parameters are for atoms at rest. Velocities are for the γ ray of 77.3 keV. The splitting has the sign of eQVzz, for the ground level's tabulated quadrupole moment Q of +547 mb (Stone, IAEA, INDC(NDS)-0833, 2021). A site's number counts its element's sites in the structure's order.", "At Au1 the isomer shift comes out as +4.09 mm/s.", "At Au2 the isomer shift comes out as +3.28 mm/s.", "By Löwdin's projections in the DFT code, Au1's d orbitals hold 9.80 electrons, and dxy + dx²−y² − (dxz + dyz)/2 − dz² is +0.01, with z along the axis of Vzz; Au2's d orbitals hold 9.78 electrons, and dxy + dx²−y² − (dxz + dyz)/2 − dz² is −0.03, with z along the axis of Vzz. These counts move charge from anions to cations, so they compare only between sites with like neighbours, and to about 0.03 electron. A positive imbalance makes Vzz more positive, but uneven p orbitals, which aren't counted, often outweigh it.", "The isomer shift is against a source in Pt, from the density at the nucleus by a straight line that is fitted to the measured shifts of 12 sites. It misses those by nearly a fifth of their range, so the shift isn't given as a value."]}, "run_times": {"this_property": ["r²SCAN single point with electric field gradients (13 atoms, 756 k-points): 5.0 min on 4 vCPUs (Intel Xeon).", "r²SCAN single point with electric field gradients on a coarser k-mesh as a check (13 atoms, 375 k-points): 1.9 min on 4 vCPUs (Intel Xeon).", "r²SCAN single point (13 atoms, 375 k-points): 21 s on 16 vCPUs (AMD EPYC).", "Together these used 33 vCPU-minutes."]}}